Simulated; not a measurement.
{"formula": "Ba2Ag7Zn2", "space_group": "C2/m", "property": "plasma frequency and Fermi velocity", "method": {"name": "r²SCAN", "program": "The DFT code and BoltzTraP2 26.3.1", "known_error": "In our tests on 28 metals, its plasma frequencies missed the measured ones by 13% in the median and were mostly too high, most of all in the magnets Fe and FeSn, at 1.7 and 2.6 times the measured."}, "notes": ["BoltzTraP2 interpolated the bands from 4608 irreducible k-points. The sums over the Fermi surface are at 300 K, without spin–orbit coupling. The plasma frequency is Drude's, unscreened. All electrons are taken to have one mean free path λ, which isn't calculated. Correlations that make electrons heavier are left out."], "values": {"plasma_frequency_eV": 3.97, "rms_fermi_velocity_1e5_m_per_s": 5.81, "resistivity_times_mean_free_path_1e-16_ohm_m2": 19.7, "lowest_plasma_frequency_eV": 2.18, "highest_plasma_frequency_eV": 5.05, "resistivity_times_mean_free_path_along_best_axis_1e-16_ohm_m2": 12.9, "resistivity_times_mean_free_path_along_worst_axis_1e-16_ohm_m2": 52.8}, "structure": {"cell": {"a": 11.704, "b": 8.906, "c": 5.636, "beta": 115.96}, "sites": [["Ba", "4g", 0, 0.2658, 0], ["Ag", "2c", 0, 0, 0.5], ["Ag", "4i", 0.2334, 0, 0.9896], ["Ag", "8j", 0.1819, 0.2548, 0.6648], ["Zn", "4i", 0.2272, 0, 0.4708]], "relaxed_in": "r²SCAN", "starting_structure": "a calculated one from the Alexandria database"}, "ground_state": {"method": "r²SCAN", "program": "dft", "energy_above_hull_meV_per_atom": 83, "magnetic_order": "none"}, "notes_on_the_results": {"notes": ["The plasma frequency is 5.05 eV along b, 4.11 at 6° from c and 2.18 at 6° from the normal to the bc plane, with a root mean square of 3.97. On their own k-mesh, these sums have 0.43 states per eV and atom at the Fermi level.", "The resistivity times λ is 12.9 × 10⁻¹⁶ Ω m² along b, 17.9 at 6° from c and 52.8 at 6° from the normal to the bc plane, with a harmonic mean of 19.7."]}, "run_times": {"this_property": ["r²SCAN single point with band energies, 14 runs (11 atoms, 180 k-points): from 24 s (bands at 84 k-points) to 90 s (bands at 922 k-points) on 16 vCPUs, summing to 12 min.", "BoltzTraP2, band interpolation and Boltzmann transport, 4 runs (11 atoms): from 4 s (5 bands, 84 irreducible k-points) to 19 s (6 bands, 1,764 irreducible k-points) on 4 vCPUs (AMD EPYC), summing to 38 s.", "BoltzTraP2, band interpolation and Boltzmann transport (11 atoms, 6 bands, 4,608 irreducible k-points): 60 s on 32 vCPUs (AMD EPYC).", "Together these used 3.9 vCPU-hours."]}}